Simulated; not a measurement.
{"formula": "Ho(C2O4)F·4H2O", "space_group": "C2/c", "property": "band gap under pressure", "method": {"name": "r²SCAN+rVV10, from cells of slightly less and more volume with the shape and atoms relaxed, at 0 K", "program": "our DFT code", "known_error": "In our tests of r²SCAN on nine mostly stiff crystals without moments, the gap's dE/d ln V was on average 1.0 eV from the measured one and its dE/dP 7 meV per GPa, though a soft crystal's error per GPa can be many times that; none of those tests used our PAW files with 4f in the core."}, "notes": ["With 4f held in the core, the band edges are those of the other electrons, and the real crystal may have a 4f level between them.", "The remaining notes are on the crystal's structure and ground state.", "Ho is calculated as trivalent, with its 4f electrons held in the core, so their moment and levels are left out. Its PAW file is pslibrary's, regenerated with an added f projector that was set by agreement with VASP.", "The gap in r²SCAN+rVV10 is usually too narrow, but the 4f levels that are left out, above all Pr's and Tb's, can really lie inside a wide gap, and make the real one narrower still."], "caution": "Some of these results are doubtful; see the notes after them.", "values": {"gap_slope_with_pressure_meV_per_GPa": -16.9, "gap_slope_with_log_volume_eV": 0.59, "least_direct_gap_slope_with_log_volume_eV": 0.64, "hydrostatic_bulk_modulus_GPa": 34.8}, "structure": {"cell": {"a": 12.103, "b": 11.33, "c": 8.167, "beta": 132.26}, "sites": [["Ho", "4e", 0, 0.0629, 0.25], ["H", "8f", 0.0214, 0.3169, 0.9905], ["H", "8f", 0.1142, 0.245, 0.9626], ["H", "8f", 0.2183, 0.0905, 0.1191], ["H", "8f", 0.2322, 0.3982, 0.0186], ["C", "8f", 0.2148, 0.2783, 0.5416], ["O", "8f", 0.1079, 0.3228, 1.0054], ["O", "8f", 0.1012, 0.2291, 0.4862], ["O", "8f", 0.1827, 0.0856, 0.9705], ["O", "8f", 0.2229, 0.1304, 0.3431], ["F", "4a", 0, 0, 0]], "relaxed_in": "r²SCAN+rVV10", "starting_structure": "a calculated one from the Materials Project"}, "ground_state": {"method": "r²SCAN+rVV10", "program": "our DFT code", "energy_above_hull_meV_per_atom": 43, "band_gap_eV": 4.33, "magnetic_order_without_4f_moments": "none"}, "notes_on_the_results": {"notes": ["With 2% less and more volume (steps of 0.02 in ln V), and the shape and atoms relaxed, the pressure changes by +0.70 and −0.69 GPa, which is a bulk modulus of 34.8 GPa. Each 1% of volume changes a by 0.20%, b by 0.24% and c by 0.12%, and the angles too.", "The r²SCAN+rVV10 gap changes by −13 meV when squeezed and by +10 meV when stretched, so dE/d ln V is 0.59 eV and dE/dP is −16.9 meV per GPa.", "The least direct gap changes by −15 meV when squeezed and by +11 meV when stretched, so its dE/d ln V is 0.64 eV and its dE/dP is −18.4 meV per GPa.", "A small strain leads to a lower energy, so the structure may be unstable, and these results are for it with its symmetry kept.", "A slope of under 1 eV in the volume is within the method's error, so even its sign is unsure.", "The remaining notes are on the crystal's structure and ground state.", "The crystal's relaxation moved far from the starting structure."]}, "run_times": {"this_property": ["Our DFT code, r²SCAN+rVV10 relaxation in a fixed cell, 7 runs (40 atoms, 96 k-points): from 14 s (1 step) to 46 s (7 steps) on 16 vCPUs (AMD EPYC), summing to 3.6 min.", "Our DFT code, r²SCAN+rVV10 single point with band energies, 3 runs (40 atoms, 3×3×3 k-mesh): from 9 s (bands at 31 k-points) to 11 s (bands at 34 k-points) on 16 vCPUs (AMD EPYC), summing to 30 s.", "Together these used 66 vCPU-minutes."]}}